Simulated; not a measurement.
{"formula": "Cs2Ac2PaSe6", "space_group": "C2/m", "property": "magnetic ordering temperature, exchange couplings and magnons", "method": {"name": "r²SCAN+rVV10 fit to collinear orders' energies, with a classical Monte Carlo", "program": "The DFT code and UppASD 6.0.2", "known_error": "Our tests had too few crystals with such spins to give its error."}, "notes": ["These values belong to the calculated collinear order, which may well not be the real one, and another order would have others.", "The couplings are from the energies of collinear orders, with the relaxed crystal held. 10 runs were made, in cells of up to 22 atoms. The k-meshes have 24 to 32 points.", "The Curie–Weiss temperature is much rougher than an ordering temperature, and can have the wrong sign where couplings compete.", "With the same couplings, quantum spins S would have mean-field and Curie–Weiss temperatures (S + 1)/S times as large as these classical ones.", "The remaining notes are on the crystal's structure and ground state.", "Few compounds of Pa have been made, so a missing competing phase is likelier than usual.", "A partly filled 5f shell has several states in r²SCAN, and a calculation can end in one that is up to 0.1 eV per atom above the lowest, with another gap and another ranking of the magnetic orders.", "r²SCAN puts the filled 5f levels of protactinium too high and the empty ones too low, so the real gap may be much wider than r²SCAN's.", "With spin–orbit coupling a gap in r²SCAN+rVV10 is usually too narrow, so it needn't be nearer the real one than the gap without.", "r²SCAN+rVV10 can choose the wrong magnetic order, or give one to a crystal that really has none."], "caution": "Some of these results are doubtful; see the notes after them.", "structure": {"cell": {"a": 7.766, "b": 13.306, "c": 8.828, "beta": 107.32}, "sites": [["Cs", "4g", 0, 0.1715, 0], ["Ac", "4h", 0, 0.3343, 0.5], ["Pa", "2c", 0, 0, 0.5], ["Se", "4i", 0.2434, 0, 0.3094], ["Se", "8j", 0.2204, 0.1566, 0.6903]], "relaxed_in": "r²SCAN+rVV10", "starting_structure": "a calculated one from the Alexandria database"}, "values": {"curie_temperature_K": null}, "ground_state": {"method": "r²SCAN+rVV10", "program": "dft", "energy_above_hull_meV_per_atom": 43, "magnetic_order": "ferromagnetic", "kind_of_order_is_decided_in_this_method": false}, "notes_on_the_results": {"notes": ["Because of the f moments of Pa, none of the figures below is given as a value.", "They are fitted to E = −Σ J e·e over pairs of unit vectors, so a positive J favours parallel spins. There are 3 couplings, out to 8.8 Å, which take in those of longer bonds. The fit misses the energies by 0.00 meV per spin, where those energies span 0.97 meV per spin. The spins are Pa 1.0 μB, by the orders' net moments. Spin–orbit coupling is left out, and the functional describes the f moments of Pa badly, so what follows may be far from the truth.", "The chief couplings in meV, each with the first atom's number of such neighbours: Pa–Pa +0.24 (4 at 7.70 Å), +0.17 (2 at 7.77 Å), +0.01 (2 at 8.83 Å).", "All of one atom's couplings add up to: Pa +1.32 meV.", "In the model this order is stable against every small turn, so no spiral, canting or other order lies lower.", "In a classical Monte Carlo (UppASD) it orders at 3.0 K, against 5.1 K in mean field. The Curie–Weiss temperature is +5.1 K for these classical spins.", "Magnons, by UppASD's linear spin-wave theory without anisotropy: their band is 4.0 meV wide, and the stiffness D of ħω = Dq² is 12 meV Å², the geometric mean of three principal values that run from 1.2 to 42. That is an exchange stiffness A of 0.01 pJ/m.", "The remaining notes are on the crystal's structure and ground state.", "The ground state's moments on protactinium are the spins alone, without the orbital moments that spin–orbit coupling brings. The real moments on protactinium, and their order, may be quite different, or they may vanish.", "The magnetic order is undecided, since the lowest states are too close to rank with confidence. The spins lie 7.7 Å or more apart and hardly couple, so they would be paramagnetic at all but the lowest temperatures."]}, "run_times": {"this_property": ["r²SCAN+rVV10 single point, 10 runs (22 atoms, spin-polarised): from 95 s (32 k-points) to 3.7 min (24 k-points) on 16 vCPUs (Intel Xeon), summing to 26 min.", "UppASD, classical Heisenberg Monte Carlo temperature scan with the model's ground state and spin waves (1 spin and 4 couplings per cell, supercells of some thousands of spins): 13 s on 16 vCPUs (Intel Xeon).", "Together these used 6.9 vCPU-hours."]}}